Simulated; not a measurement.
{"material": "TiN(001) on HfO₂(101) (tetragonal zirconia structure)", "family": "metal films on oxides and halides", "design": {"metal": "TiN(001)", "substrate": "t-HfO2(101)"}, "interface": "TiN(001) on HfO₂(101) (tetragonal zirconia structure)", "metal_structure": "rock salt", "model": "A clean film on a clean face, at 0 K. It is strained to a common cell with at least six of its atoms to a layer, and never to a smaller one or a multiple of that, even where the two lattices match, so it usually meets the face at many different sites. The work of adhesion is the work to part them, or twice the metal's surface energy if that is less. The contact angle follows from it by the Young–Dupré equation.", "method": "r²SCAN+rVV10 with PAW at 450 eV, in the DFT code. The learned potential PET-MAD searched for the face's reconstruction and the film's placing, and DFT relaxed the lowest that it found, with the ceramic's lower half held and the film's outer layers rigid. There is no dipole correction. Each material's crystal and surface energy, and an insulator's band edges, were calculated once beforehand, and aren't among this design's timed runs.", "check_against_measurements": {"summary": "The work of adhesion was compared with published wetting, mostly read at second hand (Harding 1970, Ogino 1973, Li 1992, Gladkikh 2015, and others). Nearly all is of liquid drops, whose works were divided by 0.78, the median ratio of the liquids' measured tensions to the calculated surface energies. On 46 pairs, changes were 0.73 J/m² off, against 0.84 for predicting none, but changes of substrate alone were no better than predicting none, and Fe, Co and Ni on silica came out about 1 J/m² too low. So the least change is supported only for a change of metal. A single contact angle, fitted to all pairs, does better, at 0.60. Pairs that reacted in the laboratory were left out, though some are allowed here, such as Ti on MgO. The angle was not scored, and the height and the barrier are unchecked. Three pairs that were found later, on Y₂O₃ and BaTiO₃, were missed by 0.4 to 0.6 J/m², and leave those figures nearly as they are. Only 16 of the listed crystals were compared, so the rest are unchecked, as are films of Sb, Bi and compounds.", "properties": {"work of adhesion": {"bar": "missed, with an error in a change of 0.73 J/m² where at most 0.45 was allowed, and 73% of signs right where 80% were needed", "least_change_taken_as_resolved": "0.8 J/m²"}}, "failed": {"a work of adhesion's change between two substrates": "an error in a change of 0.68 J/m², against a bar of 0.45 and 0.60 for predicting no change"}}, "warnings": ["The film is perfectly ordered, and none of its elements is let gather at a face. Its contact angle is only formal."], "work_of_adhesion_J_per_m2": 1.61, "work_to_part_J_per_m2": 1.61, "work_to_part_before_sides_relax_J_per_m2": 2.17, "work_to_part_by_PET_MAD_J_per_m2": 1.27, "contact_angle_degrees": 95, "metal_surface_energy_J_per_m2": 1.78, "ceramic_surface_energy_mean_of_both_faces_J_per_m2": 1.57, "first_layer_above_highest_ceramic_atom_angstrom": 1.98, "first_layer_to_nearest_ceramic_atom": {"N–O": {"least_angstrom": 2.6, "mean_angstrom": 2.68}, "N–Hf": {"least_angstrom": 2.24, "mean_angstrom": 2.93}, "Ti–O": {"least_angstrom": 2.02, "mean_angstrom": 2.36}, "Ti–Hf": {"least_angstrom": 3.2, "mean_angstrom": 3.31}}, "in_the_top_angstrom_of_a_cell_of_the_bare_face": "2 O and 2 Hf", "area_angstrom2": 44.9, "film_principal_strains": [0.0684, -0.0592], "angle_as_laid_between_film_shortest_in_plane_bond_and_face_shortest_repeat_degrees": 16.4, "k_mesh": [4, 4, 1], "electron_barrier_with_HSE06_edges_eV": 1.6, "ceramic_HSE06_gap_on_its_mesh_eV": 6.36, "barrier_range_over_the_middle_atoms_eV": 1.1, "barrier_definition": "The bulk's HSE06 conduction edge, lined up on the electrostatic potential at the slab's middle atoms, less the slab's r²SCAN+rVV10 Fermi level. The range is the span of those atoms' line-ups. That span is between single sites of a thin, relaxed slab, and isn't the mean's error. In 173 test designs the innermost atoms alone moved the mean by at most about 0.25 eV.", "bulk_HSE06_and_r2SCAN_edges_seconds_on_16_CPUs": 11, "structure_relaxed_by_PET_MAD": {"cell_angstrom": [[-6.285, 0.0, 0.0], [0.0, -7.137, 0.0], [0.0, 0.0, 27.02]], "elements": ["O", "O", "O", "O", "Hf", "Hf", "Hf", "Hf", "O", "O", "O", "O", "O", "O", "O", "O", "Hf", "Hf", "Hf", "Hf", "O", "O", "O", "O", "O", "O", "O", "O", "Hf", "Hf", "Hf", "Hf", "O", "O", "O", "O", "Ti", "Ti", "Ti", "Ti", "Ti", "N", "N", "N", "N", "N", "Ti", "Ti", "Ti", "Ti", "Ti", "N", "N", "N", "N", "N", "Ti", "Ti", "Ti", "Ti", "Ti", "N", "N", "N", "N", "N", "Ti", "Ti", "Ti", "Ti", "Ti", "N", "N", "N", "N", "N"], "positions_angstrom": [[-1.037, -1.971, 5.5], [-1.037, -5.54, 5.5], [-4.501, -3.613, 5.749], [-4.501, -0.045, 5.749], [-2.248, -3.506, 6.448], [-2.248, -7.074, 6.448], [-5.469, -1.849, 6.359], [-5.469, -5.418, 6.359], [-3.081, -1.778, 7.045], [-3.081, -5.347, 7.045], [-0.379, -3.693, 7.266], [-0.379, -0.125, 7.266], [-5.237, -1.901, 8.417], [-5.237, -5.47, 8.417], [-2.503, -3.569, 8.719], [-2.503, 0.0, 8.719], [-0.207, -3.569, 9.303], [-0.207, 0.0, 9.303], [-3.35, -1.784, 9.303], [-3.35, -5.353, 9.303], [-1.055, -1.828, 10.024], [-0.975, -5.286, 10.099], [-4.725, -3.721, 10.342], [-4.625, -0.19, 10.159], [-3.185, -1.969, 11.401], [-3.124, -5.686, 11.279], [-0.515, -3.451, 12.232], [-0.337, -7.17, 11.623], [-4.623, -3.512, 12.393], [-4.432, 0.072, 12.181], [-1.38, -1.629, 12.173], [-1.367, -5.383, 12.38], [-4.99, -1.648, 13.119], [-5.447, -5.461, 12.961], [-2.919, -4.159, 13.187], [-2.376, -0.056, 13.136], [-8.31, -7.249, 15.206], [-5.713, -5.728, 15.192], [-9.462, -4.278, 15.188], [-7.0, -10.044, 15.336], [-10.834, -8.661, 15.211], [-7.599, -5.076, 15.052], [-5.111, -3.623, 15.09], [-8.884, -9.32, 15.127], [-6.419, -7.905, 15.168], [-10.175, -6.493, 15.189], [-10.161, -6.484, 17.291], [-7.637, -5.068, 17.273], [-5.103, -3.636, 17.281], [-8.906, -9.318, 17.288], [-6.391, -7.895, 17.289], [-8.274, -7.192, 17.282], [-5.75, -5.762, 17.264], [-9.51, -4.342, 17.278], [-7.006, -10.053, 17.302], [-10.791, -8.623, 17.282], [-8.266, -7.194, 19.407], [-5.752, -5.766, 19.407], [-9.523, -4.339, 19.407], [-7.009, -10.049, 19.407], [-10.78, -8.621, 19.407], [-7.637, -5.052, 19.407], [-5.123, -3.625, 19.407], [-8.894, -9.335, 19.407], [-6.38, -7.907, 19.407], [-10.152, -6.48, 19.407], [-10.151, -6.48, 21.52], [-7.637, -5.052, 21.52], [-5.123, -3.625, 21.52], [-8.894, -9.335, 21.52], [-6.38, -7.907, 21.52], [-8.266, -7.194, 21.52], [-5.752, -5.766, 21.52], [-9.523, -4.339, 21.52], [-7.009, -10.049, 21.52], [-10.78, -8.621, 21.52]]}, "structure_relaxed_by_DFT": {"cell_angstrom": [[-6.285, 0.0, 0.0], [0.0, -7.137, 0.0], [0.0, 0.0, 27.02]], "elements": ["O", "O", "O", "O", "Hf", "Hf", "Hf", "Hf", "O", "O", "O", "O", "O", "O", "O", "O", "Hf", "Hf", "Hf", "Hf", "O", "O", "O", "O", "O", "O", "O", "O", "Hf", "Hf", "Hf", "Hf", "O", "O", "O", "O", "Ti", "Ti", "Ti", "Ti", "Ti", "N", "N", "N", "N", "N", "Ti", "Ti", "Ti", "Ti", "Ti", "N", "N", "N", "N", "N", "Ti", "Ti", "Ti", "Ti", "Ti", "N", "N", "N", "N", "N", "Ti", "Ti", "Ti", "Ti", "Ti", "N", "N", "N", "N", "N"], "positions_angstrom": [[-1.037, -1.971, 5.5], [-1.037, -5.54, 5.5], [-4.501, -3.613, 5.749], [-4.501, -0.045, 5.749], [-2.248, -3.506, 6.448], [-2.248, -7.074, 6.448], [-5.469, -1.849, 6.359], [-5.469, -5.418, 6.359], [-3.081, -1.778, 7.045], [-3.081, -5.347, 7.045], [-0.379, -3.693, 7.266], [-0.379, -0.125, 7.266], [-5.237, -1.901, 8.417], [-5.237, -5.47, 8.417], [-2.503, -3.569, 8.719], [-2.503, 0.0, 8.719], [-0.207, -3.569, 9.303], [-0.207, 0.0, 9.303], [-3.35, -1.784, 9.303], [-3.35, -5.353, 9.303], [-1.058, -1.81, 9.966], [-1.077, -5.325, 9.725], [-4.684, -3.71, 10.294], [-4.63, -0.163, 10.157], [-3.178, -1.88, 11.39], [-3.093, -5.673, 11.306], [-0.586, -3.558, 11.909], [-0.446, -7.04, 11.536], [-4.698, -3.548, 12.344], [-4.38, 0.043, 12.162], [-1.294, -1.609, 12.108], [-1.416, -5.369, 12.634], [-5.276, -1.679, 12.908], [-5.448, -5.47, 12.933], [-2.956, -4.035, 13.124], [-2.416, -0.142, 13.114], [-8.372, -7.368, 15.136], [-5.71, -5.732, 15.109], [-9.485, -4.2, 15.117], [-7.028, -10.031, 15.249], [-10.894, -8.706, 15.182], [-7.645, -5.137, 14.862], [-5.147, -3.633, 15.002], [-8.94, -9.341, 15.107], [-6.454, -7.911, 15.125], [-10.22, -6.541, 15.129], [-10.19, -6.481, 17.206], [-7.704, -5.118, 17.156], [-5.167, -3.722, 17.196], [-8.948, -9.332, 17.233], [-6.404, -7.841, 17.21], [-8.314, -7.229, 17.206], [-5.798, -5.776, 17.19], [-9.556, -4.343, 17.202], [-7.047, -10.062, 17.208], [-10.838, -8.648, 17.211], [-8.311, -7.21, 19.319], [-5.797, -5.782, 19.319], [-9.568, -4.355, 19.319], [-7.054, -10.065, 19.319], [-10.826, -8.637, 19.319], [-7.683, -5.069, 19.32], [-5.169, -3.641, 19.32], [-8.94, -9.351, 19.32], [-6.426, -7.924, 19.32], [-10.197, -6.496, 19.32], [-10.197, -6.496, 21.432], [-7.683, -5.069, 21.432], [-5.169, -3.641, 21.432], [-8.94, -9.351, 21.432], [-6.426, -7.924, 21.432], [-8.311, -7.21, 21.432], [-5.797, -5.782, 21.432], [-9.568, -4.355, 21.432], [-7.054, -10.065, 21.432], [-10.826, -8.637, 21.432]]}, "run_times": ["search of a film's placings with PET-MAD (76 atoms): 66 s on 16 vCPUs (AMD EPYC).", "r²SCAN+rVV10 relaxation of a slab, 5 runs (36 to 76 atoms): 30 to 325 s each on 16 vCPUs (AMD EPYC).", "r²SCAN+rVV10 levels of a slab (76 atoms): 59 s on 16 vCPUs (Intel Xeon)."]}